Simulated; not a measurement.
{"material": "V₃Rh on AlGaN₂(10-10)", "family": "contacts to nitride semiconductors", "design": {"semiconductor": "AlGaN2", "face": "(10-10)", "contact": "V3Rh"}, "name": "V₃Rh on AlGaN₂(10-10)", "semiconductor": "AlGaN2", "semiconductor_face": "(10-10)", "contact": "V3Rh", "contact_structure": "relaxed from COD 1538188", "contact_space_group": "Pm-3n", "spin": "none, so any magnetic order is left out", "terminating_element": null, "segregated_element": null, "method": "Periodic cells of alternating semiconductor and contact, each with two interfaces and its own orientation of the contact, which takes the strain. The learned potential PET-MAD chose each cell's endings and arrangement. Our DFT code then relaxed all but the semiconductor's middle in r²SCAN (PAW, 480 eV). A barrier joins r²SCAN's Fermi level to the bulk's HSE06 band edges through the electrostatic potential in that middle, with spin–orbit coupling in the valence edge. It is the named face's, and the interface energy is the mean of that face's and the opposite one's. The interface energy is against the bulk semiconductor and the strained contact, whose strain energy is the learned potential's, at the chemical potentials given, which are in the middle of any range that is left free, and against the pure element for any added atoms. That with no reservoir has each cell at the potentials that favour it least, of those that the two crystals allow with the difference between the two mixed elements held as given. A relaxation has settled once its forces are under 0.12 eV/Å and the next step promises under 0.03 eV, or once they are under 0.35 eV/Å and two steps have gained under 0.03 eV.", "check_against_measurements": {"summary": "This method failed its comparison with measurements on such contacts. Against published electron barriers of 13 contacts on GaN and AlN, it was 1.16 eV off (root mean square), though studies of n-type and p-type layers differ by more than that among themselves. Within one study, the difference between two contacts was 1.00 eV off, which is worse than the 0.42 eV of predicting none. AlGaN₂, BN, most compounds and interface energies are unchecked. That comparison came before the search was made to favour stoichiometric faces, and a rerun of most of its cases was still worse than predicting none. The calculated gaps of GaN and AlN are 3.15 and 5.61 eV, against a measured 3.43 (Liu et al., MRS Proceedings) and 6.02 (Physical Review B 82, 075208, 2010). So these values are this method's, and aren't known to be a real contact's.", "properties": {}}, "notes": ["with one cell, the barrier is that of the arrangement found, and another search could give a different one", "this face is nonpolar, but the ordered crystal's two sides differ, so the barrier is one side's, and is rough, as the potential's slope in the semiconductor's middle is followed in a straight line to the face", "every interface is clean and at 0 K; the search lets the outer 3 to 4 Å of each crystal mix, which for a reactive metal can take up most or all of the contact, as that may be only 11 Å thick", "the search is short and can miss the lowest arrangement, and the barriers have no image lowering or band bending", "the k-mesh is shifted to leave out the zone's centre, so states at a band's very edge aren't sampled; a negative barrier means that the Fermi level lies in the band, and its size is rough", "VASP supplied the band edges' small steps from the k-mesh to the true extrema, and the spin–orbit shift", "the two mixed elements' chemical potentials differ as the energies of formation of AlN and GaN do, or as nearly as the contact allows", "in choosing the cells, any more or less N than a stoichiometric face has was priced at whichever end of the semiconductor's range of chemical potentials favours it least", "AlGaN₂ is an ordered crystal, which stands for the alloy with equal parts"], "electron_barrier_eV": 1.53, "hole_barrier_eV": 2.65, "hse06_band_gap_eV": 4.18, "interface_energy_J_per_m2": 2.02, "interface_energy_with_no_reservoir_J_per_m2": 2.14, "values_are": "means over the cells", "cells_without_a_result": 0, "barrier_standard_error_eV": 0.27, "barrier_standard_error_is": "from the 0.27 eV by which such a contact's cells usually scatter", "chemical_potentials_against_the_elements_eV": {"Al": -2.6, "Ga": -0.65, "N": -0.65, "V": -0.24, "Rh": -0.73}, "cells": [{"contact_face": "(100)", "contact_strains_percent": [1.3, -6.3], "area_angstrom2": 64.1, "formula": "Al36Ga40N77Rh18V55", "electron_barrier_eV": 1.53, "hole_barrier_eV": 2.65, "interface_energy_J_per_m2": 2.02, "rough_electron_barrier_at_the_opposite_face_eV": 1.27, "k_mesh": [4, 4, 1], "largest_force_eV_per_angstrom": 0.115, "relaxation_settled": true, "thickest_mixed_layer_angstrom": 0.5, "contact_atoms": 73, "contact_atoms_over_3.6_angstrom_from_the_semiconductors": 47, "structure_from_the_learned_potential": {"lattice_angstrom": [[-6.291, 0.0, 0.0], [-3.145, -10.195, 0.0], [-0.481, -2.132, 41.051]], "species": ["V", "V", "V", "V", "Rh", "V", "V", "V", "Rh", "V", "Rh", "V", "V", "V", "Ga", "N", "N", "Ga", "N", "N", "Ga", "Ga", "N", "Al", "Al", "Al", "N", "Al", "N", "N", "N", "N", "Ga", "Ga", "N", "N", "Ga", "Ga", "Al", "Al", "N", "N", "Al", "Al", "N", "N", "N", "N", "N", "N", "Ga", "Ga", "Ga", "Ga", "Al", "N", "Al", "N", "Al", "N", "Al", "N", "Ga", "N", "Ga", "N", "Ga", "N", "Ga", "N", "Al", "N", "Al", "N", "Al", "N", "Al", "N", "Ga", "N", "Ga", "N", "Ga", "N", "Ga", "N", "Al", "N", "Al", "N", "Al", "N", "Al", "N", "Ga", "N", "Ga", "N", "Ga", "N", "Ga", "N", "Al", "N", "Al", "N", "Al", "N", "Al", "N", "Ga", "N", "Ga", "N", "Ga", "N", "Ga", "N", "Al", "N", "Al", "N", "Al", "N", "Al", "N", "Ga", "N", "Ga", "N", "Ga", "N", "Ga", "N", "Al", "Al", "Al", "Al", "N", "N", "N", "N", "N", "N", "Ga", "Ga", "N", "N", "Ga", "Ga", "Al", "Al", "N", "Al", "Al", "N", "N", "N", "N", "N", "Ga", "Ga", "N", "Ga", "Ga", "N", "V", "V", "V", "N", "V", "V", "Rh", "Rh", "Rh", "V", "V", "V", "V", "V", "V", "V", "V", "V", "V", "V", "V", "Rh", "Rh", "Rh", "V", "V", "V", "Rh", "Rh", "Rh", "V", "V", "V", "V", "V", "V", "V", "V", "V", "V", "V", "V", "V", "V", "V", "Rh", "Rh", "Rh", "V", "V", "V", "Rh", "Rh", "Rh", "V", "V", "V", "V", "V", "V"], "cartesian_positions_angstrom": [[-5.196, -4.055, -16.336], [-1.946, -0.568, -16.338], [-8.245, -7.371, -16.213], [-4.452, -6.508, -15.354], [-3.585, -2.223, -15.34], [-5.928, -8.418, -15.28], [-1.199, -3.15, -15.309], [-5.881, -1.459, -15.109], [-3.444, -8.978, -15.092], [-2.829, -4.87, -15.031], [-6.876, -5.774, -14.84], [-7.48, -9.954, -14.789], [-1.815, -0.527, -14.003], [-5.011, -4.123, -13.925], [-2.77, -7.102, -13.483], [-6.252, -0.167, -13.473], [-6.288, -9.531, -13.266], [-6.026, -7.376, -13.112], [-3.375, -4.502, -13.093], [-6.497, -4.564, -13.003], [-3.061, -2.562, -13.019], [-6.69, -2.53, -12.961], [-3.056, -6.983, -11.519], [-6.264, -0.067, -11.458], [-3.152, 0.045, -11.399], [-3.173, -5.1, -11.316], [-6.231, -6.98, -11.31], [-6.341, -5.1, -11.222], [-3.189, -1.852, -11.26], [-6.335, -1.932, -11.214], [-4.677, -9.614, -10.544], [-7.879, -9.618, -10.529], [-4.619, -7.664, -10.489], [-7.851, -7.669, -10.485], [-4.735, -4.536, -10.397], [-1.632, -4.521, -10.384], [-4.744, -2.584, -10.375], [-1.63, -2.565, -10.323], [-1.561, 0.014, -8.651], [-4.721, 0.004, -8.65], [-4.681, -7.004, -8.672], [-7.858, -7.002, -8.67], [-4.718, -5.109, -8.584], [-7.884, -5.109, -8.576], [-4.728, -1.885, -8.6], [-1.59, -1.873, -8.569], [-6.287, -9.611, -7.763], [-3.14, -9.616, -7.745], [-6.3, -4.527, -7.71], [-3.157, -4.519, -7.694], [-6.275, -7.654, -7.743], [-3.128, -7.661, -7.716], [-6.298, -2.555, -7.687], [-3.163, -2.55, -7.675], [-3.146, -5.094, -5.879], [-3.143, -6.987, -5.915], [-6.291, -5.096, -5.886], [-6.288, -6.99, -5.929], [-3.144, -10.185, -5.9], [-6.291, -1.882, -5.896], [-6.29, -10.177, -5.906], [-3.149, -1.875, -5.89], [-4.718, -7.645, -4.994], [-4.718, -9.611, -4.994], [-7.864, -7.645, -4.994], [-7.864, -9.611, -4.994], [-1.573, -2.548, -4.994], [-1.573, -4.514, -4.994], [-4.718, -2.548, -4.994], [-4.718, -4.514, -4.994], [-1.573, -5.086, -3.178], [-7.864, -6.978, -3.178], [-4.718, -5.086, -3.178], [-4.718, -6.978, -3.178], [-7.864, -10.184, -3.178], [-4.718, -1.881, -3.178], [-4.718, -10.184, -3.178], [-1.573, -1.881, -3.178], [-3.145, -7.645, -2.27], [-3.145, -9.611, -2.27], [-6.291, -7.645, -2.27], [-6.291, -9.611, -2.27], [-6.291, -2.548, -2.27], [-6.291, -4.514, -2.27], [-3.145, -2.548, -2.27], [-3.145, -4.514, -2.27], [-6.291, -5.086, -0.454], [-6.291, -6.978, -0.454], [-3.145, -5.086, -0.454], [-3.145, -6.978, -0.454], [-6.291, -10.184, -0.454], [-3.145, -1.881, -0.454], [-3.145, -10.184, -0.454], [-6.291, -1.881, -0.454], [-7.864, -7.645, 0.454], [-7.864, -9.611, 0.454], [-4.718, -7.645, 0.454], [-4.718, -9.611, 0.454], [-4.718, -2.548, 0.454], [-4.718, -4.514, 0.454], [-1.573, -2.548, 0.454], [-1.573, -4.514, 0.454], [-4.718, -5.086, 2.27], [-4.718, -6.978, 2.27], [-1.573, -5.086, 2.27], [-7.864, -6.978, 2.27], [-4.718, -10.184, 2.27], [-1.573, -1.881, 2.27], [-7.864, -10.184, 2.27], [-4.718, -1.881, 2.27], [-6.291, -7.645, 3.178], [-6.291, -9.611, 3.178], [-3.145, -7.645, 3.178], [-3.145, -9.611, 3.178], [-3.145, -2.548, 3.178], [-3.145, -4.514, 3.178], [-6.291, -2.548, 3.178], [-6.291, -4.514, 3.178], [-3.145, -5.086, 4.994], [-3.145, -6.978, 4.994], [-6.291, -5.086, 4.994], [-6.291, -6.978, 4.994], [-3.145, -10.184, 4.994], [-6.291, -1.881, 4.994], [-6.291, -10.184, 4.994], [-3.145, -1.881, 4.994], [-4.718, -7.64, 5.893], [-4.724, -9.605, 5.883], [-7.857, -7.636, 5.896], [-7.863, -9.601, 5.888], [-1.576, -2.55, 5.896], [-1.573, -4.514, 5.927], [-4.718, -2.548, 5.893], [-4.716, -4.512, 5.921], [-1.596, 0.004, 7.662], [-4.723, 0.014, 7.671], [-4.702, -5.09, 7.725], [-7.86, -5.084, 7.736], [-4.698, -6.977, 7.732], [-4.729, -1.881, 7.727], [-7.828, -6.973, 7.742], [-1.597, -1.892, 7.737], [-3.171, -9.619, 8.534], [-6.297, -9.604, 8.586], [-3.115, -7.651, 8.603], [-6.301, -2.551, 8.612], [-6.272, -4.505, 8.656], [-3.148, -4.513, 8.684], [-3.173, -2.558, 8.64], [-6.256, -7.634, 8.647], [-0.054, -0.07, 10.271], [-3.208, -0.028, 10.355], [-3.074, -6.955, 10.412], [-6.272, -4.983, 10.451], [-3.123, -5.076, 10.492], [-6.335, -1.944, 10.47], [-3.22, -1.918, 10.479], [-6.162, -6.899, 10.544], [-7.946, -9.525, 11.051], [-4.746, -9.68, 11.174], [-4.537, -7.744, 11.382], [-7.797, -7.521, 11.41], [-1.563, -4.487, 11.437], [-1.649, -2.545, 11.429], [-4.77, -2.377, 11.562], [-4.666, -4.59, 11.647], [-5.827, -6.053, 12.759], [-8.456, -9.561, 12.841], [-4.72, -10.05, 13.051], [-1.876, -1.742, 13.242], [-3.376, -5.232, 13.396], [-4.87, -3.678, 13.804], [-4.06, -7.769, 13.871], [-3.92, -1.07, 13.818], [-7.326, -4.496, 13.822], [-6.461, -8.612, 14.01], [-8.033, -7.065, 14.045], [-6.374, -1.757, 14.014], [-2.467, -2.788, 14.879], [-5.639, -6.104, 15.056], [-8.798, -9.573, 15.176], [-7.999, -5.277, 16.252], [-4.782, -1.9, 16.224], [-4.827, -8.679, 16.272], [-6.437, -3.583, 16.196], [-3.242, -0.198, 16.227], [-3.285, -6.982, 16.322], [-4.03, -4.447, 16.165], [-0.944, -1.039, 16.294], [-7.2, -7.838, 16.374], [-5.619, -6.117, 17.451], [-2.49, -2.748, 17.451], [-8.765, -9.543, 17.498], [-7.198, -4.432, 18.644], [-4.049, -1.03, 18.667], [-4.059, -7.835, 18.696], [-6.42, -1.875, 18.629], [-6.412, -8.679, 18.732], [-3.273, -5.275, 18.659], [-4.83, -3.598, 18.595], [-1.703, -0.183, 18.724], [-7.98, -6.979, 18.728], [-5.627, -6.13, 19.89], [-2.481, -2.734, 19.852], [-8.774, -9.53, 19.92], [-7.973, -5.265, 21.081], [-4.84, -1.879, 21.056], [-4.837, -8.668, 21.123], [-6.411, -3.576, 21.038], [-3.278, -0.196, 21.123], [-3.263, -6.976, 21.078], [-4.055, -4.425, 21.043], [-0.901, -1.045, 21.095], [-7.203, -7.829, 21.139], [-5.63, -6.134, 22.299], [-2.474, -2.723, 22.283], [-8.772, -9.531, 22.332], [-7.179, -4.402, 23.458], [-4.076, -1.059, 23.51], [-4.023, -7.807, 23.479], [-6.404, -1.864, 23.56], [-6.456, -8.671, 23.568], [-3.277, -5.286, 23.448], [-4.842, -3.567, 23.433], [-1.663, -0.179, 23.48], [-7.975, -6.98, 23.565]]}, "structure_relaxed_in_r2scan": {"lattice_angstrom": [[-6.291, 0.0, 0.0], [-3.145, -10.195, 0.0], [-0.456, -2.207, 41.1]], "species": ["V", "V", "V", "V", "Rh", "V", "V", "V", "Rh", "V", "Rh", "V", "V", "V", "Ga", "N", "N", "Ga", "N", "N", "Ga", "Ga", "N", "Al", "Al", "Al", "N", "Al", "N", "N", "N", "N", "Ga", "Ga", "N", "N", "Ga", "Ga", "Al", "Al", "N", "N", "Al", "Al", "N", "N", "N", "N", "N", "N", "Ga", "Ga", "Ga", "Ga", "Al", "N", "Al", "N", "Al", "N", "Al", "N", "Ga", "N", "Ga", "N", "Ga", "N", "Ga", "N", "Al", "N", "Al", "N", "Al", "N", "Al", "N", "Ga", "N", "Ga", "N", "Ga", "N", "Ga", "N", "Al", "N", "Al", "N", "Al", "N", "Al", "N", "Ga", "N", "Ga", "N", "Ga", "N", "Ga", "N", "Al", "N", "Al", "N", "Al", "N", "Al", "N", "Ga", "N", "Ga", "N", "Ga", "N", "Ga", "N", "Al", "N", "Al", "N", "Al", "N", "Al", "N", "Ga", "N", "Ga", "N", "Ga", "N", "Ga", "N", "Al", "Al", "Al", "Al", "N", "N", "N", "N", "N", "N", "Ga", "Ga", "N", "N", "Ga", "Ga", "Al", "Al", "N", "Al", "Al", "N", "N", "N", "N", "N", "Ga", "Ga", "N", "Ga", "Ga", "N", "V", "V", "V", "N", "V", "V", "Rh", "Rh", "Rh", "V", "V", "V", "V", "V", "V", "V", "V", "V", "V", "V", "V", "Rh", "Rh", "Rh", "V", "V", "V", "Rh", "Rh", "Rh", "V", "V", "V", "V", "V", "V", "V", "V", "V", "V", "V", "V", "V", "V", "V", "Rh", "Rh", "Rh", "V", "V", "V", "Rh", "Rh", "Rh", "V", "V", "V", "V", "V", "V"], "cartesian_positions_angstrom": [[-5.215, -4.015, -16.324], [-2.0, -0.513, -16.344], [-8.282, -7.349, -16.197], [-4.473, -6.523, -15.288], [-3.625, -2.166, -15.335], [-5.997, -8.367, -15.252], [-1.237, -3.1, -15.303], [-5.933, -1.421, -15.09], [-3.529, -8.961, -15.082], [-2.829, -4.834, -15.055], [-6.872, -5.736, -14.811], [-7.546, -9.91, -14.78], [-1.885, -0.475, -14.026], [-5.036, -4.065, -13.938], [-2.687, -7.106, -13.519], [-6.263, -0.119, -13.482], [-6.314, -9.471, -13.238], [-5.987, -7.339, -13.095], [-3.404, -4.522, -13.114], [-6.501, -4.506, -12.976], [-3.015, -2.585, -13.048], [-6.708, -2.505, -12.951], [-3.047, -6.989, -11.512], [-6.277, -0.048, -11.476], [-3.152, 0.051, -11.418], [-3.181, -5.106, -11.339], [-6.222, -6.956, -11.275], [-6.341, -5.078, -11.223], [-3.184, -1.851, -11.27], [-6.34, -1.905, -11.198], [-4.685, -9.605, -10.526], [-7.88, -9.611, -10.517], [-4.608, -7.658, -10.494], [-7.843, -7.662, -10.49], [-4.731, -4.522, -10.39], [-1.642, -4.51, -10.377], [-4.74, -2.569, -10.398], [-1.636, -2.552, -10.335], [-1.562, 0.019, -8.664], [-4.722, 0.008, -8.665], [-4.675, -6.998, -8.66], [-7.856, -6.998, -8.657], [-4.715, -5.102, -8.594], [-7.888, -5.104, -8.587], [-4.726, -1.883, -8.597], [-1.591, -1.87, -8.561], [-6.288, -9.608, -7.756], [-3.14, -9.614, -7.738], [-6.3, -4.522, -7.707], [-3.156, -4.513, -7.686], [-6.272, -7.651, -7.751], [-3.125, -7.659, -7.719], [-6.296, -2.552, -7.697], [-3.163, -2.547, -7.682], [-3.147, -5.094, -5.885], [-3.142, -6.988, -5.907], [-6.292, -5.095, -5.895], [-6.287, -6.991, -5.924], [-3.145, -10.186, -5.909], [-6.291, -1.885, -5.893], [-6.29, -10.178, -5.915], [-3.149, -1.876, -5.885], [-4.718, -7.645, -4.994], [-4.718, -9.611, -4.994], [-7.864, -7.645, -4.994], [-7.864, -9.611, -4.994], [-1.573, -2.548, -4.994], [-1.573, -4.514, -4.994], [-4.718, -2.548, -4.994], [-4.718, -4.514, -4.994], [-1.573, -5.086, -3.178], [-7.864, -6.978, -3.178], [-4.718, -5.086, -3.178], [-4.718, -6.978, -3.178], [-7.864, -10.184, -3.178], [-4.718, -1.881, -3.178], [-4.718, -10.184, -3.178], [-1.573, -1.881, -3.178], [-3.145, -7.645, -2.27], [-3.145, -9.611, -2.27], [-6.291, -7.645, -2.27], [-6.291, -9.611, -2.27], [-6.291, -2.548, -2.27], [-6.291, -4.514, -2.27], [-3.145, -2.548, -2.27], [-3.145, -4.514, -2.27], [-6.291, -5.086, -0.454], [-6.291, -6.978, -0.454], [-3.145, -5.086, -0.454], [-3.145, -6.978, -0.454], [-6.291, -10.184, -0.454], [-3.145, -1.881, -0.454], [-3.145, -10.184, -0.454], [-6.291, -1.881, -0.454], [-7.864, -7.645, 0.454], [-7.864, -9.611, 0.454], [-4.718, -7.645, 0.454], [-4.718, -9.611, 0.454], [-4.718, -2.548, 0.454], [-4.718, -4.514, 0.454], [-1.573, -2.548, 0.454], [-1.573, -4.514, 0.454], [-4.718, -5.086, 2.27], [-4.718, -6.978, 2.27], [-1.573, -5.086, 2.27], [-7.864, -6.978, 2.27], [-4.718, -10.184, 2.27], [-1.573, -1.881, 2.27], [-7.864, -10.184, 2.27], [-4.718, -1.881, 2.27], [-6.291, -7.645, 3.178], [-6.291, -9.611, 3.178], [-3.145, -7.645, 3.178], [-3.145, -9.611, 3.178], [-3.145, -2.548, 3.178], [-3.145, -4.514, 3.178], [-6.291, -2.548, 3.178], [-6.291, -4.514, 3.178], [-3.145, -5.086, 4.994], [-3.145, -6.978, 4.994], [-6.291, -5.086, 4.994], [-6.291, -6.978, 4.994], [-3.145, -10.184, 4.994], [-6.291, -1.881, 4.994], [-6.291, -10.184, 4.994], [-3.145, -1.881, 4.994], [-4.718, -7.638, 5.907], [-4.722, -9.6, 5.873], [-7.857, -7.633, 5.911], [-7.862, -9.595, 5.875], [-1.576, -2.548, 5.904], [-1.576, -4.51, 5.916], [-4.717, -2.547, 5.9], [-4.713, -4.509, 5.907], [-1.591, 0.022, 7.668], [-4.719, 0.03, 7.671], [-4.696, -5.081, 7.726], [-7.868, -5.074, 7.742], [-4.698, -6.97, 7.729], [-4.721, -1.866, 7.71], [-7.826, -6.965, 7.739], [-1.593, -1.877, 7.721], [-3.161, -9.592, 8.522], [-6.296, -9.58, 8.567], [-3.114, -7.624, 8.635], [-6.294, -2.531, 8.61], [-6.27, -4.483, 8.605], [-3.151, -4.505, 8.687], [-3.168, -2.554, 8.641], [-6.255, -7.615, 8.676], [-0.044, -0.037, 10.273], [-3.206, -0.012, 10.346], [-3.074, -6.935, 10.431], [-6.266, -4.95, 10.411], [-3.13, -5.051, 10.567], [-6.318, -1.905, 10.439], [-3.199, -1.893, 10.451], [-6.166, -6.876, 10.536], [-7.933, -9.528, 11.064], [-4.751, -9.65, 11.13], [-4.534, -7.718, 11.421], [-7.79, -7.51, 11.448], [-1.516, -4.464, 11.373], [-1.621, -2.544, 11.395], [-4.754, -2.36, 11.536], [-4.734, -4.508, 11.591], [-5.847, -5.956, 12.738], [-8.446, -9.573, 12.851], [-4.665, -10.077, 12.967], [-1.842, -1.736, 13.211], [-3.333, -5.39, 13.998], [-4.852, -3.739, 13.742], [-4.12, -7.82, 13.908], [-3.966, -1.2, 13.849], [-7.335, -4.503, 13.857], [-6.486, -8.734, 14.115], [-8.046, -7.109, 14.062], [-6.384, -1.85, 14.051], [-2.455, -2.722, 14.942], [-5.705, -6.116, 15.073], [-8.819, -9.601, 15.217], [-8.021, -5.294, 16.293], [-4.81, -1.968, 16.258], [-4.864, -8.725, 16.3], [-6.468, -3.609, 16.236], [-3.264, -0.27, 16.292], [-3.32, -7.014, 16.365], [-4.078, -4.453, 16.254], [-0.943, -1.067, 16.361], [-7.237, -7.86, 16.41], [-5.653, -6.146, 17.505], [-2.515, -2.775, 17.513], [-8.8, -9.561, 17.557], [-7.237, -4.447, 18.71], [-4.08, -1.056, 18.73], [-4.091, -7.858, 18.752], [-6.446, -1.9, 18.702], [-6.448, -8.709, 18.753], [-3.312, -5.306, 18.711], [-4.864, -3.613, 18.681], [-1.718, -0.201, 18.755], [-7.999, -7.002, 18.753], [-5.658, -6.144, 19.936], [-2.518, -2.756, 19.904], [-8.804, -9.559, 19.978], [-7.994, -5.304, 21.129], [-4.866, -1.907, 21.136], [-4.858, -8.701, 21.169], [-6.448, -3.608, 21.116], [-3.311, -0.214, 21.163], [-3.302, -7.005, 21.148], [-4.075, -4.458, 21.103], [-0.931, -1.065, 21.146], [-7.229, -7.863, 21.167], [-5.664, -6.169, 22.367], [-2.496, -2.749, 22.326], [-8.789, -9.565, 22.389], [-7.219, -4.441, 23.529], [-4.091, -1.081, 23.573], [-4.042, -7.848, 23.551], [-6.445, -1.907, 23.606], [-6.451, -8.699, 23.613], [-3.33, -5.311, 23.508], [-4.859, -3.583, 23.492], [-1.675, -0.198, 23.552], [-7.995, -7.007, 23.61]]}}], "notes_on_the_results": {"notes": ["the search could add or remove atoms at the chemical potentials given, as if from a reservoir, and the interface energy includes what that gained; had the two crystals been their only source, with pure elements left over or the alloy's proportions shifted, the same cells would give 2.14 J/m², or less if those elements reacted in turn"]}, "run_times": ["structure search with the learned potential PET-MAD (226 atoms): 1,548 s on 16 vCPUs (AMD EPYC).", "r²SCAN relaxation in our DFT code (226 atoms): 1,083 s on 16 vCPUs (Intel Xeon).", "r²SCAN single point in our DFT code (226 atoms): 1,315 s on 60 vCPUs (Intel Xeon)."]}